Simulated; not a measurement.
{"formula": "HoMgSn", "space_group": "I4/mmm", "property": "orbital make-up of the electronic states", "method": {"name": "r²SCAN, with Löwdin's projections of the states", "program": "our DFT code", "known_error": "In our tests on 61 crystals, our DFT code and VASP agreed within 0.05 eV on a centre and 1 point on a share nine times in ten, but another choice of orbitals often changes a share by 10 to 60% of itself, and typically moves a centre by 0.1 eV, or by 0.3 for an early metal's d and 0.7 for a metal's p."}, "notes": ["Our DFT code projects the states on free atoms' orbitals, made orthogonal by Löwdin's method, and our own script averages over energy, so counts and shares are approximate.", "A shell's centre is the mean energy of the middle 80% of its filled states, over all its element's atoms, and its marks are the means around their 10% and 90% points. Its count includes its share of the bonds, so a formally empty shell has one too.", "Energies are from the Fermi level, and states are counted down to −17 eV. A shell may have gaps between its marks, so its centre is a mean and needn't be a level. Weight in a distant band can pull a mark far out, and the centre too.", "Densities of states are of both spins, and are converged to about 5%, except beside narrow peaks and in dips. Those at the Fermi level are averaged over about 0.1 eV, so beside a steep edge they take in its tail.", "The rest of the states lies in shells that aren't named, such as most elements' outer s, or in no orbital, as between the atoms. Most metals' empty p shells aren't projected on, so their neighbours' counts and shares take in part of that weight.", "The d shell of Ho is wide enough to take in part of the neighbours' states, so its weight in the filled states and at the Fermi level can be too high.", "These states are calculated without spin–orbit coupling, which would split Sn 5p.", "The remaining notes are on the crystal's structure and ground state.", "Ho is calculated as trivalent, with its 4f electrons held in the core, so their moment and levels are left out. Its PAW file is pslibrary's, regenerated with an added f projector that was set by agreement with VASP.", "The ground state's values with spin–orbit coupling are our DFT code's without it, plus the changes that VASP finds in r²SCAN, since our DFT code can't add it with our PAW files that hold 4f electrons in the core."], "caution": "The crystal's structure or ground state is in some doubt; see the notes after the results.", "structure": {"cell": {"a": 4.368, "c": 15.801}, "sites": [["Ho", "4e", 0, 0, 0.1664], ["Mg", "4c", 0, 0.5, 0], ["Sn", "4e", 0, 0, 0.3633]], "relaxed_in": "r²SCAN", "starting_structure": "a calculated one from the Materials Project"}, "values": {"filled_shells": {"Ho 5d": {"electrons_per_atom": 2.3, "centre_eV": -1.8, "lower_mark_eV": -5.8, "upper_mark_eV": -0.4}, "Sn 5s": {"electrons_per_atom": 1.4, "centre_eV": -7.52, "lower_mark_eV": -8.5, "upper_mark_eV": -4.8}, "Sn 5p": {"electrons_per_atom": 3.5, "centre_eV": -2.17, "lower_mark_eV": -4.1, "upper_mark_eV": -0.8}}, "states_at_the_fermi_level_per_eV_per_atom": 0.32, "mean_states_per_eV_per_atom_in_ranges_from_the_fermi_level": {"−1.5 to 0 eV": 0.62, "−0.3 to 0 eV": 0.31, "0 to 0.3 eV": 0.32, "0 to 1.5 eV": 0.34}, "shares_at_the_fermi_level_percent": {"Ho 5d": 61, "Sn 5p": 23, "Sn 5s": 1, "the rest": 15}, "states_at_the_fermi_level_per_eV_per_atom_of_its_element": {"Ho 5d": 0.58, "Sn 5s": 0.01, "Sn 5p": 0.22}}, "ground_state": {"method": "r²SCAN", "program": "our DFT code", "energy_above_hull_meV_per_atom": 0, "magnetic_order_without_4f_moments": "none"}, "notes_on_the_results": {"notes": ["Within 1.5 eV of the Fermi level the density of states, per eV and atom and averaged over about 0.1 eV, is highest (0.95) at −1.25 eV. It stays above half of that from −2.28 to −0.58 eV. Within 1.5 eV of the Fermi level it is lowest (0.25) at +0.50 eV.", "The remaining notes are on the crystal's structure and ground state.", "Learned potentials relaxed some other structures of this formula and put them higher, and DFT didn't calculate them, so one may still be lower."]}, "run_times": {"this_property": ["Our DFT code, r²SCAN single point with density of states (6 atoms, 9×9×9 k-mesh, 16×16×16 k-mesh for the density of states): 15 s on 16 vCPUs (AMD EPYC)."]}}